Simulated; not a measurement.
{"formula": "Na3Sb", "space_group": "P6_3/mmc", "property": "Seebeck coefficient against doping and temperature", "of": {"carriers": "electrons"}, "method": {"name": "Boltzmann equation at a constant relaxation time, on HSE06's bands with spin–orbit coupling, as our own script fitted them to its levels and r²SCAN's", "program": "The DFT code and BoltzTraP2 26.3.1", "known_error": "In our tests on 16 doped crystals with gaps under 1 eV in r²SCAN, it missed 66 measured coefficients by 20 μV/K in the median, and nine in ten by under 70. Our checks add no k-points between the lines that a note describes, so a value can occasionally be off by several times what they show, above all where many bands cross near an edge, as in a supercell."}, "notes": ["Each mass is that of one parabolic band with as many electrons and the same conductivity or Seebeck coefficient. Those are of the electrons alone, and count the undoped crystal's own among them.", "The values without an axis are for grains of all orientations side by side.", "While one sign of carrier conducts, the coefficient depends on how the relaxation time changes with energy, and not on its length. The second set of values has scattering in proportion to the density of states, which in doped crystals missed measurements by more, nearly always falling short, and sometimes had the wrong sign.", "Doping only moves the Fermi level in the static crystal's bands, which is crude at 10²¹ per cm³. Phonon drag and polarons are left out, and whether the crystal can be so doped or so heated isn't calculated.", "The remaining notes are on the crystal's structure and ground state.", "Without spin–orbit coupling, a narrow gap in r²SCAN+rVV10 of a compound of Sb, Te, Hg or Tl can be too wide as well as too narrow.", "With spin–orbit coupling a gap in r²SCAN+rVV10 is usually too narrow, so it needn't be nearer the real one than the gap without."], "caution": "Some of these results are doubtful; see the notes after them.", "structure": {"cell": {"a": 5.305, "c": 9.436}, "sites": [["Na", "2b", 0, 0, 0.25], ["Na", "4f", "1/3", "2/3", 0.5832], ["Sb", "2c", "1/3", "2/3", 0.25]], "relaxed_in": "r²SCAN+rVV10", "starting_structure": "a measured one from the Crystallography Open Database"}, "values": {"net_doping_per_cm3": [1e+18, 1e+19, 1e+20, 1e+21], "seebeck_coefficient_microvolt_per_K": {"300 K": [-215, -73, -22, null], "600 K": [-306, -134, -44, null], "900 K": [-360, -182, -72, null]}, "seebeck_coefficient_with_scattering_by_density_of_states_microvolt_per_K": {"300 K": [-166, -38, -3, null], "600 K": [-247, -81, -7, null], "900 K": [-297, -119, -11, null]}, "seebeck_coefficient_by_axis_microvolt_per_K": {"a": {"300 K": [-214, -72, -21, null], "600 K": [-304, -132, -43, null], "900 K": [-357, -180, -70, null]}, "c": {"300 K": [-216, -74, -23, null], "600 K": [-308, -136, -47, null], "900 K": [-365, -186, -76, null]}}, "conductivity_over_relaxation_time_1e18_per_ohm_m_s": {"300 K": [0.24, 2.1, 13, null], "600 K": [0.22, 2.0, 13, null], "900 K": [0.2, 1.8, 12, null]}, "conductivity_over_relaxation_time_by_axis_1e18_per_ohm_m_s": {"a": {"300 K": [0.23, 2.0, 12, null], "600 K": [0.21, 1.9, 12, null], "900 K": [0.19, 1.7, 12, null]}, "c": {"300 K": [0.25, 2.2, 15, null], "600 K": [0.23, 2.1, 15, null], "900 K": [0.21, 2.0, 14, null]}}, "undoped_seebeck_coefficient_microvolt_per_K": {"600 K": -566, "900 K": -390}, "undoped_seebeck_coefficient_with_scattering_by_density_of_states_microvolt_per_K": {"600 K": -711, "900 K": -464}, "undoped_seebeck_coefficient_by_axis_microvolt_per_K": {"a": {"600 K": -495, "900 K": -344}, "c": {"600 K": -715, "900 K": -481}}, "undoped_conductivity_over_relaxation_time_1e18_per_ohm_m_s": {"600 K": 0.00097, "900 K": 0.03}, "undoped_conductivity_over_relaxation_time_by_axis_1e18_per_ohm_m_s": {"a": {"600 K": 0.00099, "900 K": 0.03}, "c": {"600 K": 0.00094, "900 K": 0.03}}, "undoped_carriers_of_each_sign_per_cm3": {"600 K": 4000000000000000.0, "900 K": 1.4e+17}, "fermi_level_above_the_conduction_band_bottom_eV": {"300 K": [0.01, 0.14, 0.5, null], "600 K": [-0.05, 0.12, 0.49, null], "900 K": [-0.13, 0.08, 0.47, null]}, "conductivity_mass_in_electron_masses": {"300 K": [0.12, 0.14, 0.22, null], "600 K": [0.13, 0.14, 0.22, null], "900 K": [0.14, 0.16, 0.23, null]}, "seebeck_mass_in_electron_masses": {"300 K": [0.11, 0.12, 0.16, null], "600 K": [0.11, 0.12, 0.16, null], "900 K": [0.12, 0.13, 0.18, null]}, "highest_power_factor_over_relaxation_time_1e10_W_per_m_K2_s": {"300 K": 1.3, "600 K": 3.5, "900 K": 6.8}, "doping_at_that_power_factor_per_cm3": {"300 K": 3e+18, "600 K": 1e+19, "900 K": 1e+20}, "seebeck_coefficient_at_that_power_factor_microvolt_per_K": {"300 K": -135, "600 K": -136, "900 K": -71}, "with_a_coefficient_of_at_least_100_microvolt_per_K": {"highest_power_factor_over_relaxation_time_1e10_W_per_m_K2_s": {"900 K": 6.4}, "doping_at_that_power_factor_per_cm3": {"900 K": 2e+19}, "seebeck_coefficient_at_that_power_factor_microvolt_per_K": {"900 K": -129}}, "gap_of_these_bands_eV": 0.85}, "ground_state": {"method": "r²SCAN+rVV10", "program": "dft", "energy_above_hull_meV_per_atom": 0, "magnetic_order": "none"}, "notes_on_the_results": {"notes": ["The bands are r²SCAN's, corrected by a fit to HSE06's own levels at 38 k-points. Near the edges the fit misses a point that is left out of it by about 2 meV, on average.", "The bands have a gap of 0.85 eV, against a gap of 0.85 eV in r²SCAN with spin–orbit coupling.", "Within 0.3 eV of their bottom, the conduction bands have minima at Γ (one valley).", "The sums count the calculated bands' states within 1.2 eV of the band edges, with BoltzTraP2's limit on the Fermi function's argument (fd._FD_XMAX) set to 60. For the second set, our script finds the mean squared velocity at each energy in bins of 0.005 meV, on up to eight randomly shifted k-meshes.", "BoltzTraP2 interpolated the bands from 142 k-points that symmetry leaves distinct, and misses further points near the edges by about 1 meV. The crystal's lattice planes lie up to 9.4 Å apart, so each k-point near a band edge was put on a line of 16 across the zone, at right angles to those planes. As a check, the sums were repeated with lines of half as many, and with a Fourier series that is smoother from one line to the next, each time with other random shifts. That changes the given tables of Seebeck coefficients and conductivities by 4% or less, with a coefficient's size taken as at least 86 μV/K and at most 500.", "The undoped values hang on the gap, and the coefficient above all on the assumption that electrons and holes have the same relaxation time. At 600 K they hold only for a perfect crystal, since a real one's defects can outnumber so few carriers. At 300 K so few carriers cross the gap that they aren't given.", "A null Seebeck coefficient at one doping is where the Fermi level would lie over 0.5 eV beyond the gap, which wasn't calculated.", "The highest power factor is sought among the dopings of 10¹⁷ to 10²¹ per cm³ that give the coefficient the carriers' own sign, and leave the Fermi level within 0.5 eV of the gap. At 900 K it is still rising at one of those limits. At 900 K its coefficient is under 100 μV/K in size, so the carriers' own conduction of heat would leave a poor thermoelectric."]}, "run_times": {"this_property": ["r²SCAN single point, 2 runs (8 atoms): 5 s (75 k-points) and 6 s (196 k-points) on 4 vCPUs (Intel Xeon).", "r²SCAN single point with band energies, 2 runs (8 atoms, 75 k-points): 4 s (bands at 3 k-points) and 7 s (bands at 48 k-points) on 4 vCPUs (Intel Xeon).", "r²SCAN+SOC single point with band energies, 3 runs (8 atoms, 75 k-points): from 6 s (bands at 16 k-points) to 9 s (bands at 35 k-points) on 16 vCPUs (AMD EPYC), summing to 24 s.", "r²SCAN+SOC single point with band energies, 3 runs (8 atoms, 75 k-points): from 11 s to 13 s (both of those: bands at 3 k-points) on 4 vCPUs (AMD EPYC), summing to 37 s.", "Gaussian-process model of a hybrid's correction to the bands, 3 runs: 1 s each on 4 vCPUs (AMD EPYC), summing to 3 s.", "HSE06+SOC single point with band energies, 2 runs (8 atoms, 32 k-points, light settings): 90 s (bands at 12 k-points) and 1.9 min (bands at 18 k-points) on 16 vCPUs (AMD EPYC).", "r²SCAN+SOC single point with band energies (8 atoms, 75 k-points, bands at 95 k-points): 30 s on 16 vCPUs (Intel Xeon).", "BoltzTraP2, band interpolation and Boltzmann transport, 3 runs (8 atoms, 7 bands): from 17 s (142 irreducible k-points) to 22 s (110 irreducible k-points) on 4 vCPUs (AMD EPYC), summing to 59 s.", "BoltzTraP2, band interpolation and search for valleys (8 atoms, 7 bands, 53 irreducible k-points): 7 s on 4 vCPUs (AMD EPYC).", "Together these used 77 vCPU-minutes."]}}